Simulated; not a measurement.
{"series": "Metals at charge +2 in fluorosilicate glass (SiOF) with 7% F", "what_changes": "the metal", "about": "These values are gathered from the members' own records, and the series may have further members that aren't given here. A pair of members is compared in the methods that have both. The methods disagree on it if two put it in opposite orders, each by more than any stated margin, and it's otherwise too close to tell if one is within that margin. Signs are counted likewise. A percentage is null where the mean size is within the margin. Agreement between methods doesn't show that they're right.", "quantities": [{"quantity": "the barrier to moving 10 Å from the lowest site, in eV", "methods_and_checks": ["Plane-wave PAW DFT, at Γ, as means over one to four periodic amorphous cells. The cells were quenched by a learned potential, or built by bond switching with an assumed chemistry and annealed by one, and then relaxed by DFT. r²SCAN found the structures. The other methods are single points at its lowest sites and its one or two highest tops, and may themselves prefer others. DD-PBE0 is PBE0 with 1/ε∞ of exact exchange. The guest is one added atom, and a charge is the whole cell's. The barriers missed their check, as singly charged ions' barriers in SiO₂ and As₂Se₃ were about a quarter too low, and most other films and charges are unchecked. Cells scatter by about 20%, and barriers over 2.8 eV are usually too high, as lower chains are missed."], "members": [{"member": "Mg", "r²SCAN": 1.23, "r²SCAN+rVV10": 1.21, "PBEsol": 1.13, "DD-PBE0": 1.31}, {"member": "Ca", "r²SCAN+rVV10": 0.97, "PBEsol": 0.89, "HSE06": 0.93, "DD-PBE0": 0.98}, {"member": "Sr", "r²SCAN": 0.94, "HSE06": 0.89}, {"member": "Ba", "note": "Some have doubts on their state or path.", "HSE06": 1.29, "DD-PBE0": 1.28}]}]}